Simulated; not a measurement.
{"formula": "Ag2BiO3", "space_group": "Pnn2", "property": "point defect", "of": {"defect": "Cl on O's site", "site": ["O", "4c", 0.1085, 0.7139, 0.5075]}, "method": {"name": "r²SCAN supercell at one k-point, searched from several starting structures in PBEsol, relaxed in VASP, given its energies by single points in our DFT code, corrected for its size, and set against HSE06's band edges", "program": "VASP 6.6.1 for the supercells' structures, with our DFT code for their energies, our DFT code for the band edges and the permittivity, and pydefect 0.10.1 for the correction", "known_error": "Twenty donors' levels were 0.15 eV from measured ones on average, but the seven deeper than 0.1 eV were 0.4 off and the worst 1.4; formation energies were 0.5 eV off for Schottky and Frenkel pairs, nearly all in halides, and a like calculation of neutral oxygen vacancies was 0.8 eV off. All those tests but the oxygen vacancies' had VASP's energies for the supercells, and not our DFT code's. The cells weren't relaxed again in our DFT code, which would usually change the energies only slightly."}, "notes": ["Only the nearest neighbours are listed, so longer bonds may be left out.", "The remaining notes are on the crystal's structure and ground state.", "r²SCAN puts Cu's and Ag's filled d levels too high, so such a compound's gap is typically 0.8 to 1.5 eV too narrow, and can close."], "caution": "Some of these results are doubtful; see the notes after them.", "structure": {"cell": {"a": 6.041, "b": 6.302, "c": 9.595}, "sites": [["Ag", "4c", 0.0278, 0.2532, 0], ["Ag", "4c", 0.2467, 0.0011, 0.2569], ["Bi", "2a", 0, 0, 0.6459], ["Bi", "2b", 0, 0.5, 0.3554], ["O", "4c", 0.1085, 0.7139, 0.5075], ["O", "4c", 0.1738, 0.6844, 0.1968], ["O", "4c", 0.1969, 0.8214, 0.8186]], "relaxed_in": "r²SCAN", "starting_structure": "a measured one from the Crystallography Open Database"}, "values": {"host_band_gap_eV": 1.58, "stable_charges": [1, -1], "further_charges_may_be_stable": true, "transition_levels": [{"charges": "+1/-1", "above_valence_band_eV": 0.79, "below_conduction_band_eV": 0.79}], "formation_energy_with_fermi_level_at_valence_band_top_eV": {"+1": 0.7, "-1": 2.28}, "formation_energy_with_fermi_level_in_mid_gap_eV": 1.48, "growth_for_these_energies": {"chemical_potentials_from_elements_at_0_K_eV": {"Cl": -1.26, "O": -0.21}, "in_equilibrium_with": ["solid Bi₄O₇ from the Materials Project", "solid Ag₂₅Bi₃O₁₈ from the Materials Project", "solid Bi₅O₈Cl (structure by analogy)"]}}, "ground_state": {"method": "r²SCAN", "program": "our DFT code", "energy_above_hull_meV_per_atom": 0, "magnetic_order": "none"}, "notes_on_the_results": {"notes": ["Charges from +1 to −1 were calculated, in a supercell of 96 atoms whose images lie 12.1 Å apart. There, at one mean-value k-point, away from Γ, VASP relaxed 14 defect structures with PBEsol, and then, with r²SCAN, the best at each charge that the defect held. A relaxation stops, often at its first step in the second functional, once it is predicted to gain under 4 meV more in the first or 8 meV in the second, and that gain is counted. One that runs out of steps may have up to 50 meV left. The size correction (after Kumagai and Oba) uses a static permittivity of 20 to 23 by axis. Of three sites it is on the one that is lowest at a charge of +1, by 0.11 and 0.21 eV in PBEsol. Its other charges were started only there, and on another site its levels may differ.", "Aligned by the mean electrostatic potential, HSE06's valence-band top lies 0.46 eV below r²SCAN's, and its conduction-band bottom 0.18 eV above r²SCAN's, whose gap is 0.94 eV with the supercell's settings. These values leave out spin–orbit coupling, which narrows the ground state's gap by 0.04 eV. Unless it is said below, a deep level stays put while those edges move, so its depth changes by that edge's shift.", "The formation energies and levels are from single points in our DFT code with r²SCAN, at the same k-point, on the structures that VASP relaxed: the perfect cell's and the defect's at charges of +1, 0 and −1. The elements' energies are our DFT code's too, as the chemical potentials are. The structures, the spins and the orbitals that decide which states count are VASP's. So are r²SCAN's own gap and band edges above.", "The level (+1/−1) is where those two charges cross, but the charge 0 may be stable between them, since its electron might trap itself in so polar a crystal, and no distortion that would trap it was calculated. The charge of −1 may not be stable at all, since the state at a charge of 0 may lie lower.", "At a charge of +1, it has 2 Ag at 2.57 to 2.72 Å, 2 Bi at 2.63 to 2.97 Å and 2 O at 3.08 Å, where O had 2 Bi at 2.09 to 2.33 Å, 2 Ag at 2.21 to 2.88 Å and 2 O at 3.00 to 3.11 Å, and lies 0.9 Å off the site. At a charge of −1, it has 3 Ag at 2.55 to 3.00 Å, 2 Bi at 2.87 to 3.05 Å and 2 O at 2.93 to 3.01 Å, where O had 2 Bi at 2.09 to 2.33 Å, 1 Ag at 2.21 Å and 1 O at 3.11 Å, and lies 1.4 Å off the site, and one O atom has moved 1.0 Å away from the defect's site.", "By these energies the crystal can't form from O₂ at 1000 K and 1 bar (−1.10 eV for O), so the growth that needs the least of that gas is taken, whether or not it is the best.", "Not every starting structure settled in the search for a distortion that traps a hole at a charge of −1, so a lower state at a charge of 0 may have been missed.", "These further numbers aren't settled. A state at a charge of 0 isn't counted, since a carrier might trap itself more deeply. If it is counted, then by r²SCAN's own states, at +1, 0 and −1, the metastable (+1/0) lies 0.27 eV below the conduction-band bottom. A carrier in a wide orbital is counted from its band edge there, and moves with it from r²SCAN to HSE06. The energy of so spread a hole depends on the cell. At its one k-point, the perfect crystal's highest filled level lies 0.12 eV below the valence-band top.", "The supercell's shape and volume were held, and the strain around this Cl reaches its images, so the formation energies may be too high or too low."]}, "run_times": {"this_property": ["Our DFT code, r²SCAN single point (24 atoms, 24 k-points): 17 s on 4 vCPUs (AMD EPYC).", "Our DFT code, HSE06 single point with band energies (24 atoms, 54 k-points, bands at 4 k-points): 5.7 min on 16 vCPUs (AMD EPYC).", "Our DFT code, r²SCAN single point with band energies (24 atoms, 75 k-points, bands at 4 k-points): 41 s on 4 vCPUs (AMD EPYC).", "Our DFT code, r²SCAN DFPT Γ-point phonons, permittivity and Born charges with their ground state (24 atoms, 72 k-points, further k-points of its own for the field's response): 3.7 min on 16 vCPUs (AMD EPYC).", "pydefect, finite-size charge corrections, 12 runs: 2 to 3 s each on 4 vCPUs (AMD EPYC), summing to 28 s.", "Our DFT code, r²SCAN single point, 4 runs (96 atoms, 1 k-point): from 45 s to 2.3 min (spin-polarised) on 4 vCPUs (Intel Xeon), summing to 5.1 min.", "Its runs, timed or not, include those on the perfect crystal, and any on an element, but not those behind its hull of competing phases."]}}